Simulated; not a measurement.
{"formula": "NaPbYF6", "space_group": "P4_2nm", "property": "electric field gradients and quadrupole couplings", "method": {"name": "r²SCAN", "program": "dft", "known_error": "In our tests on 74 crystals, 83 quadrupole couplings of various elements lay typically 10% from the measured ones, and within 25% four times in five, though small ones can be far off."}, "notes": ["The gradients are for atoms at rest. Vzz is the tensor's principal value of largest size. A coupling is the size of eQVzz/h, for the isotope's tabulated quadrupole moment Q (Stone, IAEA, INDC(NDS)-0833, 2021). A site's number counts its element's sites in the structure's order.", "Spin–orbit coupling is left out, which can move the gradients at and beside Pb. In our tests it moved some heavy elements' by next to nothing, and Bi's in Bi₂Se₃ by over half.", "We haven't compared a gradient at Pb with measurement, so the known error doesn't cover it.", "The remaining notes are on the crystal's structure and ground state.", "The gap of a halide in r²SCAN is typically 25 to 35% too narrow, by our tests.", "With spin–orbit coupling a gap in r²SCAN is usually too narrow, so it needn't be nearer the real one than the gap without."], "caution": "Some of these results are doubtful; see the notes after them.", "values": {"sites": {"Na": {"Vzz_1e21_V_per_m2": 0.69, "asymmetry": 0.63, "Vzz_axis": "at right angles to c", "isotope": "23Na", "quadrupole_coupling_size_MHz": 1.73, "highest_NQR_line_MHz": 0.919}, "Pb": {"Vzz_1e21_V_per_m2": 11.4, "asymmetry": 0.04}, "Y": {"Vzz_1e21_V_per_m2": -5.86, "asymmetry": 0.8}, "F1": {"Vzz_1e21_V_per_m2": 1.99, "asymmetry": 0.76}, "F2": {"Vzz_1e21_V_per_m2": -2.41, "asymmetry": 0.63}, "F3": {"Vzz_1e21_V_per_m2": 2.94, "asymmetry": 0.82}}}, "structure": {"cell": {"a": 5.311, "c": 10.969}, "sites": [["Na", "2a", 0, 0, 0], ["Pb", "2a", 0, 0, 0.3312], ["Y", "2a", 0, 0, 0.6645], ["F", "4c", 0.1796, 0.1796, 0.8216], ["F", "4c", 0.1955, 0.1955, 0.5188], ["F", "4c", 0.2082, 0.2082, 0.1624]], "relaxed_in": "r²SCAN", "starting_structure": "a calculated one from the Alexandria database"}, "ground_state": {"method": "r²SCAN", "program": "dft", "energy_above_hull_meV_per_atom": 98, "magnetic_order": "none"}, "notes_on_the_results": {"notes": ["Where the asymmetry is near 1, Vzz's sign and axis say little."]}, "run_times": {"this_property": ["r²SCAN single point with electric field gradients (18 atoms, 128 k-points): 25 s on 4 vCPUs (Intel Xeon)."]}}